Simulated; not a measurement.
{"formula": "YZr2B6", "space_group": "P6/mmm", "property": "orbital make-up of the electronic states", "method": {"name": "r²SCAN, with Löwdin's projections of the states", "program": "our DFT code", "known_error": "In our tests on 61 crystals, our DFT code and VASP agreed within 0.05 eV on a centre and 1 point on a share nine times in ten, but another choice of orbitals often changes a share by 10 to 60% of itself, and typically moves a centre by 0.1 eV, or by 0.3 for an early metal's d and 0.7 for a metal's p."}, "notes": ["Our DFT code projects the states on free atoms' orbitals, made orthogonal by Löwdin's method, and our own script averages over energy, so counts and shares are approximate.", "A shell's centre is the mean energy of the middle 80% of its filled states, over all its element's atoms, and its marks are the means around their 10% and 90% points. Its count includes its share of the bonds, so a formally empty shell has one too.", "Energies are from the Fermi level, and states are counted down to −17 eV. A shell may have gaps between its marks, so its centre is a mean and needn't be a level. Weight in a distant band can pull a mark far out, and the centre too.", "Densities of states are of both spins, and are converged to about 5%, except beside narrow peaks and in dips. Those at the Fermi level are averaged over about 0.1 eV, so beside a steep edge they take in its tail.", "The rest of the states lies in shells that aren't named, such as most elements' outer s, or in no orbital, as between the atoms. Most metals' empty p shells aren't projected on, so their neighbours' counts and shares take in part of that weight.", "The d shell of Y is wide enough to take in part of the neighbours' states, so its weight in the filled states and at the Fermi level can be too high."], "values": {"filled_shells": {"Y 4d": {"electrons_per_atom": 2.2, "centre_eV": -3.22, "lower_mark_eV": -9.0, "upper_mark_eV": -0.5}, "Zr 4d": {"electrons_per_atom": 2.9, "centre_eV": -2.76, "lower_mark_eV": -8.1, "upper_mark_eV": -0.6}, "B 2p": {"electrons_per_atom": 2.5, "centre_eV": -3.71, "lower_mark_eV": -8.1, "upper_mark_eV": -1.4}}, "states_at_the_fermi_level_per_eV_per_atom": 0.17, "mean_states_per_eV_per_atom_in_ranges_from_the_fermi_level": {"−1.5 to 0 eV": 0.3, "−0.3 to 0 eV": 0.21, "0 to 0.3 eV": 0.15, "0 to 1.5 eV": 0.11}, "shares_at_the_fermi_level_percent": {"Zr 4d": 49, "B 2p": 26, "Y 4d": 22, "the rest": 3}, "states_at_the_fermi_level_per_eV_per_atom_of_its_element": {"Y 4d": 0.33, "Zr 4d": 0.37, "B 2p": 0.065}}, "structure": {"cell": {"a": 5.561, "c": 3.645}, "sites": [["Y", "1a", 0, 0, 0], ["Zr", "2c", "1/3", "2/3", 0], ["B", "6k", 0.3379, 0, 0.5]], "relaxed_in": "r²SCAN", "starting_structure": "a calculated one from the Alexandria database"}, "ground_state": {"method": "r²SCAN", "program": "our DFT code", "energy_above_hull_meV_per_atom": 18, "magnetic_order": "none"}, "notes_on_the_results": {"notes": ["Within 1.5 eV of the Fermi level the density of states, per eV and atom and averaged over about 0.1 eV, is highest (0.45) at −1.15 eV. Within 1.5 eV of the Fermi level it is lowest (0.060) at +0.80 eV."]}, "run_times": {"this_property": ["Our DFT code, r²SCAN single point with density of states (9 atoms, 640 k-points, 3,528-point k-mesh for the density of states): 26 s on 4 vCPUs (AMD EPYC)."]}}